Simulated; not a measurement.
{"formula": "K3DyY2O6", "space_group": "C2/m", "property": "orbital make-up of the electronic states", "method": {"name": "r²SCAN, with Löwdin's projections of the states", "program": "our DFT code", "known_error": "In our tests on 61 crystals, our DFT code and VASP agreed within 0.05 eV on a centre and 1 point on a share nine times in ten, but another choice of orbitals often changes a share by 10 to 60% of itself, and typically moves a centre by 0.1 eV, or by 0.3 for an early metal's d and 0.7 for a metal's p."}, "notes": ["Our DFT code projects the states on free atoms' orbitals, made orthogonal by Löwdin's method, and our own script averages over energy, so counts and shares are approximate.", "A shell's centre is the mean energy of the middle 80% of its filled states, over all its element's atoms, and its marks are the means around their 10% and 90% points. Its count includes its share of the bonds, so a formally empty shell has one too.", "What a shell has below the lowest energy that is counted, as in the 2s bands of N, O and F, is left out, so its count can be short.", "Energies are from the valence-band top, and states are counted down to −12 eV, or −17 for K 3p. A shell may have gaps between its marks, so its centre is a mean and needn't be a level. Weight in a distant band can pull a mark far out, and the centre too.", "The shares of the highest filled and the lowest empty state are means over any states that are degenerate with them. Those within 0.3 eV can differ, since a flatter band nearby can outweigh that state.", "The rest of the states lies in shells that aren't named, such as most elements' outer s, or in no orbital, as between the atoms. Most metals' empty p shells aren't projected on, so their neighbours' counts and shares take in part of that weight.", "The d shells of Dy and Y are wide enough to take in part of the neighbours' states, so their weight in the filled states can be too high.", "The remaining notes are on the crystal's structure and ground state.", "Dy is calculated as trivalent, with its 4f electrons held in the core, so their moment and levels are left out. Its PAW file is pslibrary's, regenerated with an added f projector that was set by agreement with VASP.", "The gap in r²SCAN is usually too narrow, but the 4f levels that are left out, above all Pr's and Tb's, can really lie inside a wide gap, and make the real one narrower still."], "values": {"filled_shells": {"K 3p": {"electrons_per_atom": 6.0, "centre_eV": -12.18, "lower_mark_eV": -12.6, "upper_mark_eV": -12.0}, "Dy 5d": {"electrons_per_atom": 1.3, "centre_eV": -1.59, "lower_mark_eV": -2.2, "upper_mark_eV": -0.8}, "Y 4d": {"electrons_per_atom": 1.2, "centre_eV": -1.55, "lower_mark_eV": -2.2, "upper_mark_eV": -0.8}, "O 2p": {"electrons_per_atom": 5.0, "centre_eV": -1.04, "lower_mark_eV": -2.0, "upper_mark_eV": -0.2}}, "shares_within_0.3_eV_of_the_valence_band_top_percent": {"O 2p": 95, "Y 4d": 1, "the rest": 4}, "shares_within_0.3_eV_of_the_conduction_band_bottom_percent": {"Y 4d": 42, "Dy 5d": 20, "O 2p": 7, "the rest": 31}, "shares_of_the_highest_filled_state_percent": {"O 2p": 98, "the rest": 2}, "shares_of_the_lowest_empty_state_percent": {"Y 4d": 42, "Dy 5d": 20, "O 2p": 6, "the rest": 32}}, "structure": {"cell": {"a": 5.984, "b": 10.365, "c": 6.508, "beta": 107.85}, "sites": [["K", "2a", 0, 0, 0], ["K", "4g", 0, 0.3334, 0], ["Dy", "2d", 0, 0.5, 0.5], ["Y", "4h", 0, 0.1667, 0.5], ["O", "4i", 0.2289, 0, 0.6863], ["O", "8j", 0.2287, 0.3334, 0.6863]], "relaxed_in": "r²SCAN", "starting_structure": "a calculated one from the Alexandria database"}, "ground_state": {"method": "r²SCAN", "program": "our DFT code", "energy_above_hull_meV_per_atom": 0, "magnetic_order_without_4f_moments": "none"}, "notes_on_the_results": {"notes": ["The highest energy at which K 3p holds most of the states is −11.90 eV, and the next band begins 9.20 eV above that."]}, "run_times": {"this_property": ["Our DFT code, r²SCAN single point with density of states (12 atoms, 100 k-points, 1,089-point k-mesh for the density of states): 14 s on 16 vCPUs (AMD EPYC)."]}}